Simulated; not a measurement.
{"formula": "CsK2Au3Bi2", "space_group": "R-3m", "property": "electric field gradients and quadrupole couplings", "method": {"name": "r²SCAN+rVV10", "program": "dft", "known_error": "These runs use's own PAW data, which differ from the ground state's."}, "notes": ["Spin–orbit coupling is left out, which can move the gradients at and beside Au and Bi. In our tests it moved some heavy elements' by next to nothing, and Bi's in Bi₂Se₃ by over half.", "The remaining notes are on the crystal's structure and ground state.", "The ground state's two gaps alone don't show whether spin–orbit coupling has inverted the bands.", "Without spin–orbit coupling, the gap in r²SCAN+rVV10 of a compound of Pb, Bi or Po can be far wider than the real one, as it is in PbTe and Bi₂Te₃.", "With spin–orbit coupling a gap in r²SCAN+rVV10 is usually too narrow, unless the bands are inverted, so it needn't be nearer the real one than the gap without."], "structure": {"cell": {"a": 6.317, "c": 22.154}, "sites": [["Cs", "3a", 0, 0, 0], ["K", "6c", 0, 0, 0.4233], ["Au", "9d", 0.5, 0, 0.5], ["Bi", "6c", 0, 0, 0.26]], "relaxed_in": "r²SCAN+rVV10", "starting_structure": "a calculated one from the Open Quantum Materials Database"}, "values": {"sites": {"Cs": {"Vzz_1e21_V_per_m2": -3.49, "asymmetry": 0.0, "isotope": "133Cs", "quadrupole_coupling_size_MHz": 0.289, "highest_NQR_line_MHz": 0.062}, "K": {"Vzz_1e21_V_per_m2": 1.93, "asymmetry": 0.0, "isotope": "39K", "quadrupole_coupling_size_MHz": 2.82, "highest_NQR_line_MHz": 1.41}, "Au": {"Vzz_1e21_V_per_m2": -35.6, "asymmetry": 0.19, "isotope": "197Au", "quadrupole_coupling_size_MHz": 470, "highest_NQR_line_MHz": 237}, "Bi": {"Vzz_1e21_V_per_m2": 15.7, "asymmetry": 0.0, "Vzz_axis": "along c", "isotope": "209Bi", "quadrupole_coupling_size_MHz": 160, "highest_NQR_line_MHz": 26.7}}}, "ground_state": {"method": "r²SCAN+rVV10", "program": "dft", "energy_above_hull_meV_per_atom": 0, "magnetic_order": "none"}, "notes_on_the_results": {"notes": ["The gradients are for atoms at rest. Vzz is the tensor's principal value of largest size. A coupling is the size of eQVzz/h, for the isotope's tabulated quadrupole moment Q (Stone, IAEA, INDC(NDS)-0833, 2021, and for Bi arXiv:2503.19488).", "By Löwdin's projections in the DFT code, Bi's p orbital along the axis of Vzz holds 1.27 electrons, and the two across it 1.35 each on average. These counts move charge from anions to cations, so they compare only between sites with like neighbours, and to about 0.03 electron. In our tests an imbalance of under 0.2 electron followed the gradient poorly.", "The gradient at Au is less sure than the known error says. Those of linear gold(I) were 11 to 38% too small, and those of square-planar gold(III) up to 1.9 mm/s off, most of all where the measured one is near zero."]}, "run_times": {"this_property": ["r²SCAN+rVV10 single point with electric field gradients (8 atoms, 196 k-points): 24 s on 4 vCPUs (Intel Xeon).", "r²SCAN+rVV10 single point (8 atoms, 196 k-points): 28 s on 4 vCPUs (Intel Xeon).", "Together these used 3.5 vCPU-minutes."]}}